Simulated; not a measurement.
{"material": "amorphous Al₅₄Y₃₁Si₁₅ oxide", "nominal_atomic_percent": {"Al": 20.97, "O": 61.17, "Si": 5.83, "Y": 12.04}, "how_its_cells_were_made": "The learned potential PET-MAD-S 1.6 cooled 6 melts of about 101 atoms (starting temperature 3400 to 3900 K) at 74 to 86 K/ps, with its pressure corrected to DFT's, to 45% of their starting temperature, and then to 300 K in a few ps. VASP, in r²SCAN+rVV10 without spin, then relaxed each glass's atoms and volume at 0 K. Springs kept the hot anions from pairing. So fast a quench leaves more disorder than a real glass has, and the composition may really crystallise or unmix.", "cell": "Number 5 of 6. One cell's values scatter about the glass's.", "atoms_in_the_cell": {"Al": 22, "O": 63, "Si": 6, "Y": 12}, "structure": {"method": "A learned potential's quench, last relaxed in r²SCAN+rVV10 by our DFT code.", "cubic_cell_side_angstrom": 10.835, "positions_angstrom": {"Al": [[6.43, 10.19, 9.55], [5.53, 7.1, 10.33], [0.36, 3.63, 6.99], [3.76, 1.92, 4.81], [9.14, 0.0, 10.55], [2.86, 5.76, 8.8], [7.53, 5.4, 0.26], [0.27, 10.46, 8.22], [6.65, 1.74, 7.85], [0.94, 2.12, 3.47], [2.72, 1.3, 7.64], [7.53, 5.61, 6.15], [9.91, 2.88, 1.28], [0.35, 7.24, 7.72], [9.78, 4.22, 4.13], [1.88, 3.92, 0.25], [8.41, 6.08, 8.59], [9.47, 1.5, 5.89], [10.59, 4.79, 9.72], [8.55, 3.29, 8.55], [5.03, 4.22, 1.18], [6.96, 2.16, 0.33]], "O": [[3.18, 4.52, 1.22], [7.89, 4.76, 4.62], [6.17, 0.04, 7.89], [7.99, 4.67, 7.56], [3.76, 4.91, 7.56], [2.01, 10.58, 8.2], [7.22, 9.58, 5.58], [1.88, 8.88, 0.04], [5.2, 4.19, 2.97], [0.05, 0.96, 4.42], [8.76, 4.66, 9.99], [10.56, 8.81, 8.21], [3.91, 3.64, 5.3], [10.33, 3.49, 8.52], [0.62, 7.09, 1.63], [8.36, 1.9, 7.33], [3.16, 7.83, 2.13], [0.32, 7.76, 5.92], [5.61, 6.04, 0.92], [4.41, 8.66, 7.16], [10.17, 6.34, 8.89], [0.12, 4.05, 0.51], [3.95, 1.55, 8.9], [10.2, 0.02, 6.73], [7.71, 7.52, 4.02], [9.62, 9.91, 1.12], [5.71, 5.47, 6.1], [6.97, 1.66, 2.15], [7.1, 6.54, 9.71], [5.7, 2.86, 6.89], [3.61, 0.2, 0.44], [9.48, 9.37, 4.05], [2.12, 7.16, 7.97], [8.21, 1.26, 4.7], [0.74, 3.84, 3.59], [2.08, 6.09, 4.76], [8.16, 9.91, 9.39], [5.43, 8.84, 10.04], [6.83, 3.91, 0.83], [1.63, 4.88, 9.62], [4.59, 6.9, 4.05], [4.82, 9.46, 3.53], [7.33, 9.87, 2.84], [1.67, 2.56, 7.15], [2.23, 2.24, 10.75], [10.06, 3.21, 5.68], [3.43, 0.8, 6.11], [0.23, 1.64, 1.89], [3.99, 6.72, 9.65], [2.68, 2.08, 3.47], [9.09, 3.24, 2.79], [7.1, 2.54, 9.36], [8.12, 7.08, 7.07], [1.22, 9.55, 2.5], [5.24, 1.22, 4.23], [4.86, 2.56, 0.42], [8.21, 6.33, 1.57], [0.47, 5.41, 6.68], [6.44, 0.43, 0.05], [10.22, 5.97, 4.21], [10.67, 0.35, 9.75], [2.8, 8.69, 4.8], [8.85, 1.71, 0.41]], "Si": [[3.74, 1.64, 10.5], [1.7, 8.26, 1.54], [7.82, 9.11, 4.17], [0.56, 6.26, 5.26], [3.79, 8.24, 3.57], [4.81, 4.16, 6.57]], "Y": [[8.54, 9.26, 7.32], [0.75, 9.74, 4.78], [5.44, 0.15, 2.09], [3.32, 8.88, 9.1], [9.55, 7.84, 2.22], [6.84, 2.77, 3.96], [1.27, 0.16, 0.61], [6.51, 6.05, 3.07], [3.72, 6.94, 6.16], [5.09, 10.2, 5.8], [9.0, 0.6, 2.77], [2.9, 4.56, 3.43]]}}, "density": {"method": "The volume that VASP's r²SCAN+rVV10 gave after the learned potential's quench.", "known_error": "It was 4% from the measured density (root mean square) in 45 oxide glasses and dense films.", "g_per_cm3": 3.7}, "thermal_conductivity": {"method": "Calculated by the harmonic theory of Allen and Feldman, in r²SCAN+rVV10 without spin, by our plane-wave PAW DFT code. That relaxed the cell's atoms again at its volume, to 0.003 eV/Å, and found its force constants by perturbation theory, at 500 eV and Γ. They were interpolated to 4×4×4 wavevectors, with the long-ranged forces of the Born charges. A mode's diffusivity sums its couplings to the others by the heat flux, and we gave that sum's delta function a Gaussian's standard deviation of 1.3 meV, which is four spacings of the lower half of the modes. The modes have Bose–Einstein statistics, and the structure is frozen at every temperature. Anharmonicity, the long free paths of sound waves, any electrons' heat and a film's interfaces are left out.", "known_error": "It usually reads low, and it failed its check on films. For about 55 bulk oxide glasses at room temperature, it gave a median 0.8 of the measured value, and 0.65 to 1.1 for eight in ten. About a quarter of those were measured as diffusivities, which we multiplied by our own heat capacities. For 19 oxide and nitride films the median was 0.8 too, but that range was 0.5 to 1.6, and it predicted the changes between one laboratory's films no better than assuming none. In–Zn and In–Ga–Zn oxides read 0.45 to 0.75, and no oxide of Hf or Zr could be checked. Other temperatures are nearly unchecked, and the cold values can be much lower still, as Si₃N₄'s was at 100 K.", "at_300_k_w_per_m_k": 0.981, "along_x_y_and_z_at_300_k_w_per_m_k": [1.09, 0.944, 0.906], "by_temperature_w_per_m_k": {"100 K": 0.453, "150 K": 0.653, "200 K": 0.799, "250 K": 0.904, "300 K": 0.981, "400 K": 1.08, "500 K": 1.14, "600 K": 1.17}}, "dielectric_response": {"method": "Perturbation theory in r²SCAN+rVV10 by our DFT code, on a shifted 2×2×2 mesh, with the ions' part from the harmonic modes at Γ. One soft mode can dominate that part in a cell.", "known_error": "These weren't themselves checked against measurements. In 356 oxide cells both constants were a median 2% above those of a method in VASP, whose static constant erred by about 25% against measured oxides. That one was 1.6 to 1.8 times too high for five of nine films with much La or Zr, and only 0.4 to 0.6 of the four highest measured constants, those of Nb₂O₅, SrTa₂O₆, LaLuO₃ and a bismuth borate.", "electronic_dielectric_constant": 3.02, "static_dielectric_constant": 9.95, "mean_born_charges_e": {"Al": 2.74, "O": -1.94, "Si": 3.1, "Y": 3.61}}, "run_times": ["r²SCAN+rVV10 relaxation, perturbation theory with a field and Allen–Feldman sums in our DFT code (103 atoms): 377 s on 16 vCPUs (AMD EPYC)."]}